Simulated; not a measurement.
{"formula": "Zn4Se3S", "space_group": "P-43m", "property": "point defect", "of": {"defect": "interstitial Se"}, "method": {"name": "HSE06 supercell at one k-point, with the atoms relaxed from where r²SCAN left them after a search in PBEsol, and corrected for its size, with r²SCAN's changes of energy in a larger supercell of 96 atoms", "program": "VASP 6.6.1, with our DFT code for the band gap and the permittivities, and pydefect 0.10.1 for the correction", "known_error": "This sort of defect wasn't checked systematically, but donors' levels deeper than 0.1 eV were 0.3 eV from measured ones on average, and anion vacancies' 0.5 eV; those tests had no larger supercell and no relaxation in the hybrid."}, "notes": ["Each charge's spin was chosen in PBEsol, at a k-point that splits degenerate levels, so a higher one may be the true one. Only its likeliest places were calculated, so a lower one may have been missed. Only the nearest neighbours are listed, so longer bonds may be left out.", "The remaining notes are on the crystal's structure and ground state.", "The gap in r²SCAN is typically 20 to 30% too narrow, by our tests."], "caution": "Some of these results are doubtful; see the notes after them.", "structure": {"cell": {"a": 5.597}, "sites": [["Zn", "4e", 0.2436, 0.2436, 0.2436], ["Se", "3c", 0, 0.5, 0.5], ["S", "1a", 0, 0, 0]], "relaxed_in": "r²SCAN", "starting_structure": "an ordered model of a disordered alloy, made by putting other elements into a structure from the Materials Project or the Crystallography Open Database and relaxing it with the learned potential PET-OMat"}, "values": {"host_band_gap_eV": 2.58, "stable_charges": [2, 1, 0], "transition_levels": [{"charges": "+2/+1", "above_valence_band_eV": 0.17, "below_conduction_band_eV": 2.41}, {"charges": "+1/0", "above_valence_band_eV": 0.52, "below_conduction_band_eV": 2.06}], "capture_of_a_carrier": {"charge_before": 1, "captures": "electron", "zero_phonon_line_eV": 2.06, "relaxation_energy_eV": 0.38, "mean_phonon_energy_meV": 28, "huang_rhys_factor": 13.8, "classical_barrier_to_nonradiative_capture_eV": 1.84, "emission_peak_if_radiative_eV": 1.68, "emission_width_at_300_K_eV": 0.35}}, "ground_state": {"method": "r²SCAN", "program": "our DFT code", "energy_above_hull_meV_per_atom": 7, "magnetic_order": "none"}, "notes_on_the_results": {"notes": ["Charges from +4 to −2 were calculated, in a supercell of 48 atoms whose images lie 9.7 Å apart. There, at one mean-value k-point, away from Γ, VASP relaxed 46 defect structures with PBEsol, and then, with r²SCAN, the best at each charge that the defect held. A relaxation stops, often at its first step in the second functional, once it is predicted to gain under 4 meV more in the first or 8 meV in the second, and that gain is counted. One that runs out of steps may have up to 50 meV left. The size correction (after Kumagai and Oba) uses a static permittivity of 9.3.", "VASP then relaxed the perfect cell and seven of the defect's structures in HSE06, on the same lattice. The perfect cell's atoms hardly moved. The valence-band top is the perfect cell's highest level, moved by r²SCAN's step from its k-point to the true top, and the gap of 2.6 eV is HSE06's by our DFT code.", "With r²SCAN, VASP also relaxed the states that are stable or nearly so in a larger supercell, of 96 atoms whose images lie 13.7 Å apart, and corrected them likewise. That changed their energies by +0.01 eV at +2, −0.04 eV at +1 and 0.00 eV at 0. HSE06 wasn't run in that cell, and its energies at those charges are given the same changes.", "As the Fermi level rises through the gap, the defect's charge goes from +2 to +1, then 0. (+2/+1) lies 0.17 eV above the valence-band top and 2.41 eV below the conduction-band bottom. (+1/0) lies 0.52 eV above the valence-band top and 2.06 eV below the conduction-band bottom. No negative state was found to be stable in the gap.", "Counting from the valence-band top, the study from r²SCAN's energies, in the same gap, has (+2/+1) at 0.06 eV; (+1/0) at 0.57 eV.", "At a charge of 0, it has 1 S at 2.19 Å and 2 Zn at 2.40 to 2.46 Å, and one S atom has moved 1.2 Å away from it. At a charge of +1, with one unpaired electron and 70% of the atoms' spin on one Se and one S, it has 1 S at 2.12 Å and 2 Zn at 2.47 to 2.58 Å, and one S atom has moved 1.2 Å away from it. At a charge of +2, it has 2 Se at 2.36 Å and 1 Zn at 2.42 Å, and one Zn atom has moved 1.2 Å away from it.", "The defect's own relaxation in HSE06 gained 0.06 eV at +4, 0.36 eV at +3, 0.02 eV at +2, 0.02 eV at +1, 0.01 eV at 0, 0.01 eV at −1 and 0.02 eV at −2.", "At a charge of +1 the defect can capture an electron from the conduction-band bottom, which frees 2.06 eV. The atoms then move, by 3.4 amu^½ Å in mass-weighted distance, and give 0.38 eV to phonons, so the emission peaks at 1.68 eV. Of that relaxation, 0.10 eV is the correction for the cell's size, mostly for the ions' polarisation beyond it. The motion and its forces are only those within the cell. By the forces that set off that motion, the phonons' mean energy is 28 meV, and so the Huang–Rhys factor is 14. That makes the band 0.24 eV wide at half its height in the cold, and 0.35 eV at 300 K. The two states' parabolas cross 1.8 eV up, which is the classical barrier to capture without light. Any error in HSE06's gap passes into these energies. Stiff modes rule the phonons' mean energy, so the Huang–Rhys factor is a lower bound. In our one test, HSE06 put the emission of C in GaN 0.6 eV too low.", "That near the valence-band top, and at so high a charge, (+2/+1) may not lie in the gap at all, given the error of the correction for the cell's size.", "HSE06 often makes so wide a gap too narrow, by a few tenths of an eV or, in the widest, by over 2 eV, so levels may lie further from one edge or both than is given, and one just inside the true gap may be missed."]}, "run_times": {"this_property": ["Our DFT code, r²SCAN single point (8 atoms, 54 k-points): 5 s on 4 vCPUs (AMD EPYC).", "Our DFT code, HSE06 single point (8 atoms, 54 k-points): 9 s on 16 vCPUs (AMD EPYC).", "Our DFT code, r²SCAN single point with band energies (8 atoms, 108 k-points, bands at 4 k-points): 7 s on 4 vCPUs (AMD EPYC).", "Our DFT code, r²SCAN DFPT Γ-point phonons, permittivity and Born charges with their ground state (8 atoms, 5×5×5 k-mesh, 5×5×5 k-mesh for the density and further k-points of its own for the field's response): 20 s on 16 vCPUs (AMD EPYC).", "pydefect, finite-size charge corrections, 50 runs: 2 to 4 s each on 4 vCPUs, summing to 1.9 min.", "Its runs, timed or not, include those on the perfect crystal, and the semilocal search for the defect's structures."]}}